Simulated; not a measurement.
{"formula": "Bi3GaO6", "space_group": "P2_1/c", "property": "band gap", "method": {"name": "HSE06, without phonons or spin–orbit coupling, but for the values that name the coupling", "program": "dft", "known_error": "In our tests on 56 compounds of Tl, Pb or Bi, HSE06 without spin–orbit coupling missed the measured gap by 0.5 eV on average, and was usually too wide."}, "notes": ["HSE06's band edges were sought on its k-mesh, at points where the ground state's bands lie at or near their edges, and where its own levels pointed to a narrower gap. So a place that symmetry doesn't fix is usually taken from those bands, and is only rough.", "The change that spin–orbit coupling makes to the gap is from HSE06 made self-consistent with it.", "In our tests on 16 gaps under 4 eV, HSE06 with the coupling was 0.2 eV narrower than measured on average, and it can be 1 eV narrower in an ionic crystal.", "Coordinates of k are in the reciprocal axes of the conventional cell."], "caution": "The crystal's structure or ground state is in some doubt; see the notes after the results.", "structure": {"cell": {"a": 5.528, "b": 6.167, "c": 9.735, "beta": 123.3}, "sites": [["Bi", "2a", 0, 0, 0], ["Bi", "4e", 0.224, 0.038, 0.7351], ["Ga", "2d", 0.5, 0, 0.5], ["O", "4e", 0.1436, 0.157, 0.4604], ["O", "4e", 0.2692, 0.7195, 0.4229], ["O", "4e", 0.4046, 0.0608, 0.2731]], "relaxed_in": "r²SCAN", "starting_structure": "a calculated one from the Alexandria database"}, "values": {"band_gap_eV": 3.14, "gap_type": "direct", "valence_top_at": "near k = (0.47, 0.39, −0.01)", "conduction_bottom_at": "near k = (0.47, 0.39, −0.01)", "least_direct_gap_eV": 3.14, "band_gap_with_spin_orbit_eV": 2.72, "gap_type_with_spin_orbit": "indirect", "least_direct_gap_with_spin_orbit_eV": 2.85}, "ground_state": {"method": "r²SCAN", "program": "dft", "energy_above_hull_meV_per_atom": 116, "band_gap_eV": 2.55, "band_gap_with_spin_orbit_eV": 2.15, "magnetic_order": "none"}, "notes_on_the_results": {"notes": ["The remaining notes are on the crystal's structure and ground state.", "Another structure of this formula, one from Alexandria in space group Cmc2_1, lies 58 meV per atom below the crystal."]}, "run_times": {"this_property": ["HSE06 single point with band energies, 2 runs (20 atoms): 27 s (18 k-points, bands at 4 k-points) and 54 s (36 k-points, bands at 12 k-points) on 16 vCPUs (AMD EPYC).", "HSE06+SOC single point with band energies (20 atoms, 18 k-points, bands at 4 k-points): 2.2 min on 32 vCPUs (AMD EPYC).", "Together these used 94 vCPU-minutes."]}}